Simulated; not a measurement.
{"formula": "K2ReN3", "space_group": "Cmcm", "property": "refractive index and optical absorption", "method": {"name": "r²SCAN by independent particles, moved to HSE06's gap, without excitons, local fields, phonons or spin–orbit coupling", "program": "dft", "known_error": "In our tests on 54 crystals with direct gaps over 1.2 eV, it missed the refractive index measured below the gap by 3% on average, while Abbe numbers were about a quarter too high, and absorption near the edge was often only half the measured."}, "notes": ["If p, d or f levels of Re form a band edge, spin–orbit coupling mixes them, which can brighten a weak or forbidden transition, though not one that parity forbids, and can shrink the spread between polarisations.", "The onsets share the error of HSE06's gap. In our tests on 150 semiconductors to which it gave 1 to 4 eV, HSE06 missed the measured gap by 0.3 eV on average, and was up to about 1 eV too narrow in ionic ones.", "Coordinates of k are in the reciprocal axes of the conventional cell."], "caution": "The crystal's structure or ground state is in some doubt; see the notes after the results.", "values": {"refractive_index_at_long_wavelengths": 2.26, "electronic_permittivity": 5.11, "refractive_index_at_589_nm": 2.53, "refractive_index_at_589_nm_by_polarisation": {"along a": 2.27, "along b": 2.41, "along c": 2.9}, "birefringence_at_long_wavelengths": 0.176, "birefringence_at_589_nm": 0.637, "abbe_number": null, "onset_of_direct_absorption_at_1_per_μm_eV": 1.66, "onset_above_band_gap_eV": 0.24, "onset_of_direct_absorption_at_10_per_μm_eV": 2.04, "direct_absorption_at_589_nm_per_μm": 10, "efficiency_of_an_ideal_solar_cell_0.5_μm_thick_by_direct_absorption_percent": 23.6}, "structure": {"cell": {"a": 11.856, "b": 6.852, "c": 6.022}, "sites": [["K", "8g", 0.1533, 0.2965, 0.25], ["Re", "4c", 0, 0.8384, 0.25], ["N", "4a", 0, 0, 0], ["N", "8g", 0.1212, 0.6917, 0.25]], "relaxed_in": "r²SCAN", "starting_structure": "a calculated one from the Alexandria database"}, "ground_state": {"method": "r²SCAN", "program": "dft", "energy_above_hull_meV_per_atom": 48, "magnetic_order": "none"}, "notes_on_the_results": {"notes": ["Every transition is moved up by 0.64 eV, which makes the least direct gap 1.52 eV, as in HSE06. The band gap in HSE06 is 1.42 eV, and without phonons nothing is absorbed between the two.", "The transition across r²SCAN's least direct gap, at the zone-boundary point k = (1, 0, 0), is weak: its Kane energy 2|p|²/m is 0.03 eV, as a mean over polarisations (0.09 along a, 0.00 along b and 0.00 along c). The first transition at that point whose mean Kane energy is 1 eV or more lies 0.39 eV higher.", "Some polarisation reaches 1 per μm at 1.55 eV, and at 2.87 eV all of them do, a spread of 1.31 eV. By axis, it is first reached at 1.55 eV along a, 2.87 eV along b and 1.85 eV along c. In between, the strongest absorption falls back to 1.9 per μm, at 1.86 eV.", "Up to 9 eV, the mean ε₂, smoothed by 0.1 eV, has 5 peaks, of which the lowest in energy and the most prominent are 2.8 at 2.3 eV, 6.0 at 3.8 eV, 5.7 at 4.4 eV and 3.7 at 8.7 eV.", "Light of 589 nm lies above the direct gap, so the index there is the real part of a complex one, which we haven't tested and which can change fast with the wavelength. The mean index doesn't rise from 656 nm to 486, where it is 2.86 and 2.11, so it has no Abbe number.", "The mean indices, the absorption, its onsets and the efficiency are from n and k averaged over the three principal polarisations, whose permittivities are the eigenvalues of the complex tensor. The electronic permittivity is the mean of those eigenvalues in the static limit, and so needn't be the mean index squared. At 589 nm the three polarisations have indices of 2.27, 2.41 and 2.90, and coefficients 4πk/λ of 1.8, 0.16 and 29 per μm. Where the polarisations differ much, a real film or powder can be far from their mean, depending on its grains' size and orientation.", "Sunlight (AM1.5G) offers 32.3 mA/cm² above the band gap of 1.42 eV, of which a film 500 nm thick on a mirror, with no reflection at its front, absorbs 23.1 by direct transitions. With only the radiative loss of a perfect absorber with that gap, a film's efficiency would be 23.6%.", "The remaining notes are on the crystal's structure and ground state.", "The crystal's relaxation began in space group Cmc2_1 with 12 atoms in the primitive cell, and ended within 0.03 Å of the higher symmetry of space group Cmcm.", "The crystal lies 48 meV per atom above another structure of this formula, one built by analogy with a form of Ba₂ReN₃, in space group Cmce.", "At its size, the gap in r²SCAN is typically 20 to 40% too narrow, by our tests, and can be under half the real one."]}, "run_times": {"this_property": ["HSE06 single point with band energies (12 atoms, 64 k-points, bands at 2 k-points): 18 s on 16 vCPUs (AMD EPYC).", "r²SCAN single point with independent-particle optics (12 atoms, 120 k-points, 60-point k-mesh for the optics, 106 bands, k·p interpolation between the k-points): 55 s on 4 vCPUs (AMD EPYC).", "r²SCAN single point with independent-particle optics (12 atoms, 120 k-points, 1 k-point for the optics, 28 empty bands): 25 s on 4 vCPUs (AMD EPYC).", "Together these used 10 vCPU-minutes."]}}